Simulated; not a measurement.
{"defect": "interstitial O", "place": "2.3 Å into the amorphous HfO₂ from interface 3, the second interface of SiO₂ with HfO₂", "stack": "HfO₂/SiO₂ on Si(110)", "series": ["interstitial O in a stack of HfO₂/SiO₂ on Si(110), by its depth at interface 3, the second interface of SiO₂ with HfO₂"], "model": "The clean cell has 290 atoms and is 10.9 × 11.5 Å in the plane. It repeats 15 Å of Si, 5 Å of amorphous SiO₂, 10 Å of amorphous HfO₂ and 5 Å of amorphous SiO₂, with no vacuum. The cell is a periodic stack of 15 Å of Si(110), at its own r²SCAN lattice in the plane, and 10 Å of amorphous HfO₂, of about 8.9 g/cm³, with 5 Å of amorphous SiO₂ between them on each side. The channel's two faces have 20 Si–O and 4 Si–H bonds. The film has just enough oxygen to close every shell. The learned potentials NEP89 and PET-MAD melted the film and cooled it over about 160 ps, with restraints that kept the faces' chosen bonds, the layers and a small dipole, and kept it from crystallising. It was chosen from several such quenches for a clean gap and a weak field in the channel, in r²SCAN. r²SCAN made and undid 24 defects in it, to let it settle, and relaxed its atoms and its period. A real interface has many local structures, and this is only one model.", "method": "Plane-wave PAW DFT in our DFT code, with waves that fade out about a cutoff of 510 eV and end at 561, the one k-point (¼, ¼, ¼) and 0.01 eV of Gaussian smearing. The meta-GGA r²SCAN and the screened hybrid HSE06 each relaxed all the atoms, at a fixed lattice. The learned potential PET-MAD, which knows no charge, relaxed 74 starts near this site and proposed 32 forms. Rough neutral single points, and then the relaxed states' orbitals, suggested which charges could be stable with the Fermi level between about -1.6 and 2.7 eV on HSE06's scale below. No charge past ±4 was tried, nor past ±2 in a cell that differs from the clean one only by an O atom or an added H. r²SCAN relaxed the likeliest forms, and some that were built by rule, with the charge 0, −1 or −2. In each charge that it held, it also relaxed any new form among the lowest two that another learned potential found from those forms and 32 or more distortions. That search had two rounds, whose starts and forms are counted together, repeats included. The second had more and other distortions, and handed up to twice as many forms to r²SCAN. HSE06 relaxed the lowest of them and further starts, with the charge 0, −1 or −2. Each charge's lowest state was then solved again, in every functional, with a free spin and a search for lower electronic states. A charge counts only if it stays at the defect. Its periodic images are removed by this study's own solution of Komsa and Pasquarello's model, with a Gaussian charge and a fitted dipole between layers of calculated permittivity, lined up at the far atoms. As a check, HSE06 relaxed each state again in a cell of twice the area, without that search. A layer's band edges are calculated apart, in the same functional on a k-mesh, and lined up by the potential at its inner atoms. They are the bulk material's, and lack a thin layer's confinement, though a monolayer's are those of the lone sheet. A crystal's have r²SCAN's shift from spin–orbit coupling, which nothing else has, and a glass's lie in the tails of its bands. No energy has vibrations or temperature.", "known_errors": "Against 10 measured levels of dangling bonds at Si and SiC under SiO₂, HSE06 was 0.58 eV off on average (28% of the gap). That failed our check, as it did no better between like cases than predicting no change. On Si its +1/0 levels were on average 0.31 eV too low (28%), and its 0/−1 levels 0.13 eV too high (12%). On SiC those of a C adatom over a second-layer C, which may not be the measured centre, were 2.01 eV too high (62%). Against 46 measured levels of main-group defects in bulk crystals, placed in the middle of such stacks' channels, HSE06 gave a value for 43, and was 0.13 eV off on average (7% of the gap). That missed our marks, but beat predicting no change between like cases. Against 24 measured levels of transition metals placed likewise, HSE06 was 0.18 eV off on average (13% of the gap). That passed our check. Against 9 measured levels in insulators, which are less surely assigned, HSE06 gave a value for 7, and was 0.54 eV off on average (8% of the insulator's calculated gap), mostly too low. That missed our marks, but beat predicting no change between like cases. Against 36 measured valence offsets at insulators, HSE06 was 0.73 eV off on average (36% of their size), mostly too low. That missed our marks, but beat predicting no change between like cases. HSE06's isotropic hyperfine couplings were a median of 22% from 9 measured ones. That missed our marks, but beat predicting no change between like cases. This stack's HSE06 barrier for holes from Si into amorphous SiO₂, as a mean over its interfaces, is 0.91 eV (20%) under the median of 4 laboratories' measurements. This stack's HSE06 barrier for holes from amorphous HfO₂ into amorphous SiO₂, as a mean over its interfaces, is 0.26 eV (25%) under the median of 2 laboratories' measurements. This stack's HSE06 barrier for electrons from the valence edge of Si into amorphous SiO₂, as a mean over its interfaces, is 0.33 eV (8%) under the median of 2 laboratories' measurements. A 4×4 k-mesh moved r²SCAN's formation energies of seven defects by up to 0.03 eV (about 1%) in a stack on Si that is 12 Å wide, and a Si vacancy's by 0.18 eV (about 5%) in one of 11 Å. The search for forms had one round unless the method says two, and it can miss a lower one, above all in a glass. After one round, a harder search put some charge over 0.1 eV lower in r²SCAN in 18 of 70 random defects, by 0.55 eV on average (19% of those formation energies) and up to 1.3. After two, a third round did so in 8 of 50 others, by 0.47 eV on average (23% of those formation energies) and up to 1.0. A state with fewer than two unpaired electrons had our DFT code's light search for lower electronic states, and its standard one lowered none of 180 such states. In 139 defects, VASP's r²SCAN levels on the same structures differed by 0.02 eV on average (0.8% of the first layer's HSE06 gap).", "notes": ["In a cell of twice the area, charge −2 relaxed to other bonds, which is part of its change there.", "The defect may have further levels in its own layer's wider gap, since a charge whose orbital lies in the bands of Si can't be kept on it here.", "At a level outside the gap of Si, one of the two charges would in time give its carrier to those bands. It stays at the defect here, since this thin cell's gap is wider or its own atoms hold it."], "conventions": "Edges, levels and orbitals count from each functional's own valence edge of Si, where that layer comes nearest to the defect. A formation energy has the Fermi level there, and exchanges atoms with O₂ molecules. Atoms keep their numbers in the clean stack. The near atoms' places count from the defect's centre, with z across the layers. Each is at its periodic image nearest that, so a bond may cross the cell's edge. An IAO charge is an atom's charge in our DFT code's intrinsic atomic orbitals. A distortion includes any shift of whole layers against each other, which so small a cell can exaggerate.", "band_edges_eV": {"HSE06": {"Si": {"valence": 0.0, "conduction": 1.13}, "amorphous HfO₂": {"valence": -2.65, "conduction": 2.9}, "amorphous SiO₂": {"valence": -3.24, "conduction": 4.23}}, "HISS": {"Si": {"valence": 0.0, "conduction": 1.41}, "amorphous HfO₂": {"valence": -3.03, "conduction": 3.32}, "amorphous SiO₂": {"valence": -3.72, "conduction": 4.82}}, "TASK": {"Si": {"valence": 0.0, "conduction": 1.0}, "amorphous HfO₂": {"valence": -2.4, "conduction": 2.91}, "amorphous SiO₂": {"valence": -2.99, "conduction": 5.51}}, "r²SCAN": {"Si": {"valence": 0.0, "conduction": 0.76}, "amorphous HfO₂": {"valence": -2.16, "conduction": 2.28}, "amorphous SiO₂": {"valence": -2.68, "conduction": 3.68}}, "G₀W₀ from HSE06, in the bulk crystal, on HSE06's scale, with no like correction to the defect's levels": {"known_error": "G₀W₀'s edges aren't shown to be better than the hybrids'. It has no vertex terms or vibrations, its gap of Si is 1.41 eV, or 26% over the 1.12 measured at room temperature, and a start from r²SCAN made seven crystals' gaps 6 to 15% narrower.", "Si": {"valence": -0.55, "conduction": 0.86}}}, "lowest held charges as the Fermi level rises through the gap of Si": {"HSE06": ["−2"], "HISS": ["−2"], "TASK": ["−2"], "r²SCAN": ["−2"]}, "charge_transition_levels": [{"charges": "0/−2", "eV": {"HSE06": -0.57, "HISS": -0.42, "TASK": -1.12, "r²SCAN": -0.92}, "against Si": {"under the valence edge": ["HSE06", "HISS", "TASK", "r²SCAN"]}, "in_HSE06": {"both_charges_can_be_the_lowest": true, "mass_weighted_distortion_angstrom_root_u": 16.4, "note": "The two charges differ in their bonds, so the distortion and any relaxation energy include that rebonding, which may have a barrier.", "from the edges of Si, eV": {"over_valence": -0.57, "under_conduction": 1.69}, "from the edges of amorphous HfO₂, eV": {"over_valence": 2.09, "under_conduction": 3.47}, "from the edges of amorphous SiO₂, eV": {"over_valence": 2.67, "under_conduction": 4.8}, "eV in a cell of twice the area": -0.62}}], "charge_states": [{"charge": "0", "formation_energy_eV": {"HSE06": 0.85, "HISS": 0.86, "r²SCAN": 0.58}, "in_HSE06": {"net_spin_moment_mu_B": 0, "atoms": [{"atom": "O291", "bonds_angstrom": {"O130": 1.463, "Hf268": 2.246, "Hf285": 2.264, "Hf178": 2.674}, "bond_angles_degrees": [62.9, 68.8, 93.2, 96.3, 120.1, 169.3], "iao_charge": -0.45}, {"atom": "O124", "bonds_angstrom": {"Hf263": 1.935, "Hf259": 1.982}, "bond_angles_degrees": [133.0], "iao_charge": -0.76, "iao_charge_in_the_clean_stack": -0.78}, {"atom": "Hf178", "bonds_angstrom": {"O123": 1.981, "O150": 1.999, "O127": 2.082, "O232": 2.118, "O204": 2.135, "O291": 2.674}, "iao_charge": 1.62, "iao_charge_in_the_clean_stack": 1.59}, {"atom": "O290", "bonds_angstrom": {"Hf234": 1.993, "Hf238": 2.026, "Hf259": 2.068}, "bond_angles_degrees": [106.9, 109.3, 138.2], "iao_charge": -0.71, "iao_charge_in_the_clean_stack": -0.78}], "new_bonds_angstrom": {"O130–O291": 1.46, "O132–Hf234": 2.71, "Hf178–O204": 2.13, "Hf178–O291": 2.67, "Hf268–O291": 2.25, "Hf285–O291": 2.26}, "broken_bonds_angstrom": {"O124–Hf178": 3.4, "Hf178–O290": 3.4}, "largest_move_of_a_host_atom_angstrom": {"within 5 Å": 1.05, "beyond": 0.39}, "included_correction_for_periodic_images_eV": 0.0, "near_atoms_angstrom": {"O291": [0.0, 0.0, 0.0], "O130": [0.49, -0.95, 1.0], "Hf268": [1.99, 0.64, 0.82], "Hf285": [0.8, -1.98, -0.76], "O128": [2.38, -0.52, -0.89], "O204": [-1.16, -1.94, -1.35], "Hf178": [-2.46, -0.27, -1.01], "O233": [1.2, 2.4, -0.21], "O127": [-1.6, 1.12, -2.3], "O181": [1.11, 1.77, 2.33], "O280": [1.04, -1.33, -2.78], "O155": [-1.73, -0.31, 2.79], "O229": [-1.68, 2.13, 1.92], "Hf188": [-0.16, 3.21, 1.21], "O150": [-3.27, -0.92, 0.7], "O279": [0.36, -3.62, 0.66], "Si151": [-2.76, -1.37, 2.17], "O232": [-3.47, 1.51, -0.49], "O123": [-3.58, -0.73, -2.59], "Hf259": [4.11, -1.73, -0.35], "O124": [5.06, -0.02, -0.68], "Hf263": [-5.35, 1.46, 0.46], "O290": [-5.03, -2.5, -1.15], "Hf238": [-4.33, -3.87, 0.16], "Hf234": [-5.03, -2.19, -3.12]}}, "change of HSE06's formation energy in a cell of twice the area, eV": 0.1, "higher_forms_without_the_electronic_search": {"r²SCAN": [{"eV_higher": 0.42, "net_spin_moment_mu_B": 0, "new_bonds_angstrom": {"O126–Hf283": 2.81, "O130–Hf188": 2.37, "O130–O291": 1.44, "O132–Hf234": 2.62, "O135–Hf282": 2.34, "O150–Hf238": 2.44, "O160–Hf282": 2.81, "Hf178–O204": 2.12, "Hf178–O291": 2.22, "Hf218–O251": 2.38, "O221–Hf224": 2.34, "O237–Hf260": 2.3, "O262–Hf276": 2.57, "Hf285–O291": 2.09}, "broken_bonds_angstrom": {"O124–Hf178": 3.51, "O130–Hf285": 3.08, "O144–Hf260": 3.03, "O157–Hf188": 3.38, "O157–Hf276": 3.34, "O174–Hf241": 2.94, "Hf178–O290": 3.36}}, {"eV_higher": 0.63, "net_spin_moment_mu_B": 0, "new_bonds_angstrom": {"O132–Hf234": 2.54, "Hf178–O204": 2.14, "Hf178–O291": 2.48, "Hf188–O291": 2.13, "O229–O291": 1.49}, "broken_bonds_angstrom": {"O124–Hf178": 3.38, "Hf178–O290": 3.38, "Hf195–O262": 3.04}}, {"eV_higher": 0.81, "net_spin_moment_mu_B": 0, "new_bonds_angstrom": {"Hf188–O291": 2.25, "O229–O291": 1.49, "Si231–O291": 1.7}, "broken_bonds_angstrom": {"O229–Si231": 2.6}}, {"eV_higher": 1.13, "net_spin_moment_mu_B": 0, "new_bonds_angstrom": {"O150–O291": 1.5, "Hf178–O291": 2.0}}]}}, {"charge": "−2", "formation_energy_eV": {"HSE06": -0.28, "HISS": 0.02, "r²SCAN": -1.26}, "in_HSE06": {"net_spin_moment_mu_B": 0, "atoms": [{"atom": "O291", "bonds_angstrom": {"Hf178": 1.905, "Hf188": 2.018}, "bond_angles_degrees": [145.3], "iao_charge": -0.73}, {"atom": "O124", "bonds_angstrom": {"Hf263": 1.928, "Hf259": 1.968}, "bond_angles_degrees": [131.7], "iao_charge": -0.75, "iao_charge_in_the_clean_stack": -0.78}, {"atom": "Hf178", "bonds_angstrom": {"O291": 1.905, "O150": 2.027, "O232": 2.137, "O204": 2.163, "O127": 2.191, "O123": 2.298}, "iao_charge": 1.57, "iao_charge_in_the_clean_stack": 1.59}, {"atom": "O157", "bonds_angstrom": {"Hf258": 1.931, "Hf255": 1.999}, "bond_angles_degrees": [132.6], "iao_charge": -0.75, "iao_charge_in_the_clean_stack": -0.81}, {"atom": "Hf188", "bonds_angstrom": {"O291": 2.018, "O229": 2.049, "O248": 2.054, "O201": 2.06, "O233": 2.164, "O181": 2.279}, "iao_charge": 1.63, "iao_charge_in_the_clean_stack": 1.64}, {"atom": "O290", "bonds_angstrom": {"Hf234": 1.982, "Hf238": 2.018, "Hf259": 2.03}, "bond_angles_degrees": [109.2, 109.3, 138.4], "iao_charge": -0.69, "iao_charge_in_the_clean_stack": -0.78}], "new_bonds_angstrom": {"O135–Hf282": 2.49, "Hf178–O204": 2.16, "Hf178–O291": 1.9, "Hf188–O291": 2.02}, "broken_bonds_angstrom": {"O124–Hf178": 3.5, "O157–Hf188": 3.1, "Hf178–O290": 3.7}, "largest_move_of_a_host_atom_angstrom": {"within 5 Å": 1.26, "beyond": 0.45}, "localised_orbitals": [{"eV": -2.37, "spin": "both", "filling": 1.0, "share_on_the_near_atoms": 0.82, "largest_shares": {"O291": 0.43, "O229": 0.1, "O130": 0.09}}, {"eV": -2.17, "spin": "both", "filling": 1.0, "share_on_the_near_atoms": 0.84, "largest_shares": {"O291": 0.41, "O130": 0.14, "O229": 0.13, "O232": 0.07}}], "included_correction_for_periodic_images_eV": -0.35, "near_atoms_angstrom": {"O291": [-1.0, 0.88, 0.24], "O130": [0.78, -0.99, 0.88], "Hf268": [2.03, 0.57, 0.89], "Hf285": [0.91, -1.99, -0.72], "Hf178": [-2.29, -0.09, -0.77], "O204": [-1.06, -1.78, -1.33], "O233": [1.2, 2.29, -0.15], "O128": [2.45, -0.44, -0.93], "Hf188": [-0.54, 2.65, 1.08], "O181": [0.99, 1.58, 2.39], "O127": [-1.66, 1.16, -2.45], "O280": [1.09, -1.22, -2.81], "O155": [-1.73, -0.38, 2.93], "O150": [-3.28, -0.95, 0.78], "O279": [0.43, -3.65, 0.63], "Si151": [-2.72, -1.42, 2.22], "O229": [-2.09, 2.15, 2.32], "O248": [-1.36, 3.65, -0.52], "O232": [-3.54, 1.62, -0.55], "O123": [-3.55, -0.76, -2.57], "Hf259": [4.15, -1.68, -0.34], "O201": [-0.31, 4.07, 2.56], "Hf255": [-0.12, 4.81, -1.69], "O124": [5.11, 0.01, -0.67], "O157": [0.93, 5.14, -0.02], "Hf258": [2.17, -5.02, 0.49], "Hf263": [-5.35, 1.48, 0.5], "O290": [-5.06, -2.51, -1.12], "Hf238": [-4.31, -3.85, 0.19], "Hf234": [-4.99, -2.15, -3.07]}}, "change of HSE06's formation energy in a cell of twice the area, eV": -0.01, "higher_forms_without_the_electronic_search": {"HSE06": [{"eV_higher": 0.07, "net_spin_moment_mu_B": 0, "new_bonds_angstrom": {"O124–Hf145": 2.77, "O124–Hf195": 2.18, "O132–Hf234": 2.35, "Hf178–O204": 2.11, "Hf178–O291": 2.08, "O222–Hf263": 2.14, "Hf268–O291": 2.12, "Hf285–O291": 2.18}, "broken_bonds_angstrom": {"O124–Hf178": 3.84, "O157–Hf276": 3.19, "Hf178–O290": 3.62, "Hf195–O262": 3.27, "O222–Hf268": 2.97}}], "r²SCAN": [{"eV_higher": 0.1, "net_spin_moment_mu_B": 0, "new_bonds_angstrom": {"O124–Hf145": 2.77, "O124–Hf195": 2.2, "O132–Hf234": 2.34, "Hf178–O204": 2.11, "Hf178–O291": 2.08, "O222–Hf263": 2.15, "Hf268–O291": 2.14, "Hf285–O291": 2.19}, "broken_bonds_angstrom": {"O124–Hf178": 3.83, "O157–Hf276": 3.2, "Hf178–O290": 3.62, "Hf195–O262": 3.26, "O222–Hf268": 2.92}}, {"eV_higher": 0.89, "net_spin_moment_mu_B": 0, "new_bonds_angstrom": {"O130–Hf178": 2.25, "Hf178–O204": 2.23, "Hf178–O291": 1.93, "Hf188–O291": 1.92, "Hf198–O229": 2.25}, "broken_bonds_angstrom": {"O123–Hf178": 3.46, "O124–Hf178": 4.1, "Hf178–O290": 4.35, "Hf188–O229": 3.29}}]}}], "to_add_to_HSE06's_formation_energies_eV": {"with O from amorphous HfO₂ that is in equilibrium with the element Hf": 5.2, "with O from amorphous SiO₂ that is in equilibrium with the element Si": 4.29}, "charges_tried_and_not_held": {"HSE06": {"−1": "a hole lay in the stack's own filled states, wholly or in part"}, "r²SCAN": {"−1": "a hole lay in the stack's own filled states, wholly or in part"}}, "agreement_of_the_functionals": {"formation_energies_of_one_sign": "1 of 2"}, "run_times": ["r²SCAN relaxation in our DFT code (290 atoms): 198 s on 16 vCPUs (AMD EPYC).", "search of the defect's forms with the learned potential PET-MAD, 2 runs (291 atoms): 460 to 793 s each on 16 vCPUs (AMD EPYC).", "r²SCAN single point with a search for lower states in our DFT code (290 atoms): 184 s on 32 vCPUs (AMD EPYC).", "r²SCAN rough single points on the proposed forms in our DFT code, 7 runs (291 atoms): 248 to 359 s each on 16 vCPUs (AMD EPYC 9755, Intel Xeon 6975P-C).", "r²SCAN relaxation in our DFT code, 20 runs (290 to 291 atoms): 16 to 57 s each on one H100.", "relaxations with a learned potential, and not DFT, 4 runs (291 atoms): 9 to 19 s each on one shared H100.", "r²SCAN single point with a search for lower states in our DFT code, 3 runs (291 atoms): 19 to 32 s each on one H100.", "HSE06 relaxation in our DFT code (290 atoms): 464 s on 32 vCPUs (AMD EPYC).", "HSE06 single point with a search for lower states in our DFT code (290 atoms): 86 s on one H200.", "HSE06 relaxation in our DFT code, 7 runs (291 to 581 atoms): 28 to 127 s each on one H100.", "HSE06 single point with a search for lower states in our DFT code, 2 runs (291 atoms): 70 to 71 s each on one H100.", "HISS single point with a search for lower states in our DFT code, 2 runs (291 atoms): 92 s each on one H100.", "HISS single point with a search for lower states in our DFT code (290 atoms): 100 s on one H200.", "TASK single point with a search for lower states in our DFT code, 2 runs (291 atoms): 20 to 21 s each on one H100.", "TASK single point with a search for lower states in our DFT code (290 atoms): 185 s on 32 vCPUs (AMD EPYC)."]}